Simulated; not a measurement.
{"formula": "NaLiZn2H6", "space_group": "C2/c", "property": "relaxed structure and formation energy", "method": {"name": "r²SCAN", "program": "dft", "known_error": "On compounds other than oxides and halides in our tests, it missed measured formation enthalpies by 0.06 eV per atom and volumes by 1.6% on average. Its competing phases and elements may have used any of our builds. Put on one zero, their energies agreed within 0.13 meV per atom in nine of ten, but about one magnetic run in fifty ended in another state."}, "notes": ["The hull is built from a list of measured and predicted phases of these elements, in the same method. Most of those were relaxed by a learned potential and then loosely by DFT, which in a few left the potential's cell as it was.", "The formation energy leaves out zero-point energy, which matters with so much hydrogen.", "A label such as H1 counts that element's sites, in the structure's order.", "The formation energy is relative to bcc Na, bcc Li, hcp Zn and H₂ molecules.", "Our list of phases has no other structure of this formula, so none was compared.", "The gap in r²SCAN is typically 20 to 30% too narrow, by our tests."], "structure": {"cell": {"a": 10.044, "b": 9.255, "c": 5.482, "beta": 113.38}, "sites": [["Na", "4e", 0, 0.1049, 0.25], ["Li", "4e", 0, 0.7311, 0.25], ["Zn", "8f", 0.2112, 0.4103, 0.1808], ["H", "8f", 0.1142, 0.1049, 0.6899], ["H", "8f", 0.1148, 0.2667, 0.1191], ["H", "8f", 0.1551, 0.5204, 0.3673]], "relaxed_in": "r²SCAN", "before_relaxation": {"source": "a calculated one from the Alexandria database", "space_group": "C2/c", "cell": {"a": 9.906, "b": 9.249, "c": 5.539, "beta": 112.38}, "sites": [["Na", "4e", 0, 0.1054, 0.25], ["Li", "4e", 0, 0.7382, 0.25], ["Zn", "8f", 0.2101, 0.4084, 0.1952], ["H", "8f", 0.1117, 0.1043, 0.6821], ["H", "8f", 0.1173, 0.2606, 0.1067], ["H", "8f", 0.1524, 0.49, 0.4167]]}}, "values": {"formation_energy_eV_per_atom": -0.154, "energy_above_hull_meV_per_atom": 30, "cohesive_energy_eV_per_atom": 2.11, "band_gap_eV": 3.44, "gap_is_direct": false, "least_direct_gap_eV": 3.83, "density_g_per_cm3": 2.37, "volume_Å3_per_atom": 11.69, "magnetic_order": "none", "dimensions_of_bonding": 3, "is_polar": false, "nearest_neighbours_Å": {"Zn–H": 1.6, "Li–H": 1.89, "Na–H": 2.18}, "neighbours": {"Na": "6 H (2 at 2.18, 2 at 2.22 and 2 at 2.34 Å) [NaH₆ octahedron, angles 68 to 104°]", "Li": "6 H (2 at 1.89, 2 at 2.01 and 2 at 2.42 Å)", "Zn": "4 H at 1.60 to 1.71 Å [ZnH₄ tetrahedron, angles 100 to 119°]", "H1": "1 Zn at 1.62 Å, 1 Li at 2.01 Å and 2 Na at 2.22 and 2.34 Å", "H2": "1 Zn at 1.60 Å, 1 Li at 1.89 Å and 1 Na at 2.18 Å", "H3": "2 Zn at 1.69 and 1.71 Å (141° apart) and 1 Li at 2.42 Å"}, "shortest_distances_of_other_pairs_Å": {"Li–Zn": 2.8, "Na–Li": 3.13, "Zn–Zn": 3.2, "Na–Zn": 3.31, "Na–Na": 3.36}, "lowest_mixture_of_other_formulas": [{"formula": "Li2ZnH4", "space_group": "Pnma", "share_of_atoms": 0.35, "formation_energy_eV_per_atom": -0.282, "structure_is_by_analogy": true}, {"formula": "Na2ZnH4", "space_group": "Pnma", "share_of_atoms": 0.322, "formation_energy_eV_per_atom": -0.232, "structure_is_by_analogy": true}, {"formula": "H2", "share_of_atoms": 0.216}, {"formula": "NaZn13", "space_group": "Fm-3c", "share_of_atoms": 0.112, "formation_energy_eV_per_atom": -0.091, "structure_is_from": "the Materials Project"}], "energy_above_that_mixture_meV_per_atom": 30}, "notes_on_the_results": {"notes": ["DFT reaches this structure both by itself and after a learned potential has taken the relaxation's first steps. No distortion of lower symmetry was looked for, except any that an order of spins or orbitals brings, so the crystal may be unstable against one.", "Through its 6 H, Na shares edges with 2 Na and 3 Li, and corners with 6 Zn. Through its 6 H, Li shares edges with 3 Na and 2 Zn, and corners with 4 Zn. Through its 4 H, Zn shares an edge with 1 Li, and corners with 3 Na, 2 Li and 2 Zn (Zn–H–Zn 141°).", "No moments survive from a start with parallel spins.", "The band gap is indirect, from a point near k = (0.71, 0, −0.55) to Γ. The least direct gap lies at a point near k = (0.12, 0, 0). Here k is in the reciprocal axes of the conventional cell."]}, "run_times": {"relaxation_and_ground_state": ["The learned potential PET-MAD, first guess at the structure, which DFT may not use (20 atoms): 8 s on 4 vCPUs (AMD EPYC).", "r²SCAN single point, 2 runs (20 atoms, spin-polarised): 16 s (40 k-points) and 16 s (36 k-points) on 4 vCPUs (Intel Xeon).", "r²SCAN single point (20 atoms, 168 k-points): 13 s on 16 vCPUs (Intel Xeon).", "r²SCAN relaxation, 3 runs (20 atoms): from 7 s (32 k-points, 4 steps) to 21 s (45 k-points, 9 steps) on 16 vCPUs (Intel Xeon), summing to 45 s.", "r²SCAN single point with band energies, 2 runs (20 atoms, 45 k-points): 5 s (bands at 34 k-points) and 6 s (bands at 79 k-points) on 16 vCPUs (Intel Xeon).", "r²SCAN single point with band energies (20 atoms, 45 k-points, bands at 15 k-points): 10 s on 4 vCPUs (Intel Xeon).", "Together these used 22 vCPU-minutes."]}}